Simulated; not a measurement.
{"material": "amorphous Ti₅₆Zr₃₅Al₉ oxide", "nominal_atomic_percent": {"Al": 3.05, "O": 66.16, "Ti": 18.95, "Zr": 11.84}, "how_its_cells_were_made": "The learned potential PET-MAD-S 1.6 cooled 6 melts of about 100 atoms (starting temperature 3300 to 3700 K) at 72 to 82 K/ps, with its pressure corrected to DFT's, to 45% of their starting temperature, and then to 300 K in a few ps. VASP, in r²SCAN+rVV10 without spin, then relaxed each glass's atoms and volume at 0 K. Springs kept the hot anions from pairing. So fast a quench leaves more disorder than a real glass has, and the composition may really crystallise or unmix.", "cells": 6, "density": {"method": "The volume that VASP's r²SCAN+rVV10 gave after the learned potential's quench.", "known_error": "It was 4% from the measured density (root mean square) in 45 oxide glasses and dense films.", "g_per_cm3": 4.47}, "thermal_conductivity": {"method": "Calculated by the harmonic theory of Allen and Feldman, in r²SCAN+rVV10 without spin, by our plane-wave PAW DFT code. That relaxed each cell's atoms again at its volume, to 0.003 eV/Å, and found its force constants by perturbation theory, at 500 eV and Γ. They were interpolated to 4×4×4 wavevectors, with the long-ranged forces of the Born charges. A mode's diffusivity sums its couplings to the others by the heat flux, and we gave that sum's delta function a Gaussian's standard deviation of 1.2 to 1.3 meV, which is four spacings of the lower half of the modes. The modes have Bose–Einstein statistics, and the structure is frozen at every temperature. Anharmonicity, the long free paths of sound waves, any electrons' heat and a film's interfaces are left out.", "known_error": "It usually reads low, and it failed its check on films. For about 55 bulk oxide glasses at room temperature, it gave a median 0.8 of the measured value, and 0.65 to 1.1 for eight in ten. About a quarter of those were measured as diffusivities, which we multiplied by our own heat capacities. For 19 oxide and nitride films the median was 0.8 too, but that range was 0.5 to 1.6, and it predicted the changes between one laboratory's films no better than assuming none. In–Zn and In–Ga–Zn oxides read 0.45 to 0.75, and no oxide of Hf or Zr could be checked. Other temperatures are nearly unchecked, and the cold values can be much lower still, as Si₃N₄'s was at 100 K.", "numerical_tests": "In tests on three to fourteen oxide cells each, other k-points, a higher cutoff or HSE06 moved the value at 300 K by under 2%. Twice the atoms moved Al₂O₃'s by 2%, and SiO₂'s by −1 ± 8%. VASP's force constants, with our own sum, agreed within 3% in two cells.", "at_300_k_w_per_m_k": 1.12, "its_standard_error_over_the_cells": 0.01, "by_cell_at_300_k_w_per_m_k": {"1": 1.14, "2": 1.09, "3": 1.09, "4": 1.12, "5": 1.15, "6": 1.13}, "thermal_diffusivity_at_300_k_mm2_per_s": 0.433, "by_temperature_w_per_m_k": {"100 K": 0.501, "150 K": 0.736, "200 K": 0.908, "250 K": 1.03, "300 K": 1.12, "400 K": 1.23, "500 K": 1.3, "600 K": 1.34}}, "minimum_thermal_conductivity": {"method": "Cahill and Pohl's formula, for comparison, with the speeds of sound from Voigt's averages of VASP's r²SCAN+rVV10 elastic constants. For those a learned potential proposed how the ions follow a strain.", "known_error": "For about 75 oxides and nitrides, the value at 300 K was a median 1.0 times the measured one, and 0.7 to 1.6 for eight in ten. Such cells' Young's moduli average about a fifth under the measured ones, so the speeds are probably a tenth low.", "longitudinal_and_transverse_speeds_km_per_s": [6.38, 3.35], "at_300_k_w_per_m_k": 1.2, "at_high_temperature_w_per_m_k": 1.4}, "thermodynamics": {"method": "Our harmonic sums over the same r²SCAN+rVV10 modes of our DFT code, at constant volume.", "known_error": "They weren't checked against measurements. They leave out anharmonicity, expansion, the glass transition and the configurational entropy.", "heat_capacity_j_per_g_k": {"100 K": 0.207, "150 K": 0.337, "200 K": 0.442, "250 K": 0.522, "300 K": 0.581, "400 K": 0.657, "500 K": 0.7, "600 K": 0.727}, "vibrational_entropy_at_300_k_j_per_k_and_mole_of_atoms": 17.1, "zero_point_energy_mev_per_atom": 74.2}, "vibrations": {"method": "Our sums over the same harmonic r²SCAN+rVV10 modes and Allen–Feldman diffusivities of our DFT code, with the cells pooled. A participation ratio is 1 where all atoms share a mode's energy equally.", "known_error": "They weren't checked against measurements. In four cells of various glasses, VASP's wavenumbers agreed within about 5 cm⁻¹ (root mean square). So small a cell describes the lowest band poorly, and overstates a localised mode's participation ratio.", "columns": ["per cent of the modes", "their mean diffusivity in mm²/s", "per cent of the conductivity at 300 K", "their mean participation ratio at Γ", "per cent of the infrared intensity at Γ, by the Born charges of every cell"], "by_wavenumber_per_cm": {"0 to 50": [0.7, 1.626, 3.7, 0.19, 0.1], "50 to 100": [4.1, 0.74, 9.5, 0.31, 0.6], "100 to 150": [7.2, 0.576, 12.8, 0.35, 1.3], "150 to 200": [8.7, 0.489, 12.7, 0.4, 3.1], "200 to 250": [8.7, 0.454, 11.4, 0.45, 5.3], "250 to 300": [8.9, 0.422, 10.3, 0.46, 7.8], "300 to 350": [8.2, 0.395, 8.5, 0.48, 10.1], "350 to 400": [7.7, 0.367, 6.9, 0.45, 11.9], "400 to 450": [7.7, 0.341, 5.9, 0.44, 11.3], "450 to 500": [6.8, 0.32, 4.6, 0.4, 10.8], "500 to 550": [6.6, 0.299, 3.8, 0.36, 9.4], "550 to 600": [5.6, 0.295, 2.9, 0.34, 9.3], "600 to 650": [4.6, 0.289, 2.1, 0.32, 5.9], "650 to 700": [3.3, 0.313, 1.5, 0.32, 4.6], "700 to 750": [3.2, 0.314, 1.3, 0.32, 2.7], "750 to 800": [3.0, 0.318, 1.1, 0.27, 1.9], "800 to 850": [2.9, 0.27, 0.8, 0.21, 1.9], "850 to 900": [1.5, 0.227, 0.3, 0.12, 1.2], "900 to 950": [0.6, 0.198, 0.1, 0.07, 0.8], "950 to 1000": [0.1, 0.034, 0.0, 0.02, 0.1]}}, "dielectric_response": {"method": "Perturbation theory in r²SCAN+rVV10 by our DFT code, on a shifted 2×2×2 mesh, with the ions' part from the harmonic modes at Γ. One soft mode can dominate that part in a cell, so these are medians over every cell.", "known_error": "These weren't themselves checked against measurements. In 356 oxide cells both constants were a median 2% above those of a method in VASP, whose static constant erred by about 25% against measured oxides. That one was 1.6 to 1.8 times too high for five of nine films with much La or Zr, and only 0.4 to 0.6 of the four highest measured constants, those of Nb₂O₅, SrTa₂O₆, LaLuO₃ and a bismuth borate.", "electronic_dielectric_constant": 5.02, "static_dielectric_constant": 23.7, "mean_born_charges_e": {"Al": 3.25, "O": -2.53, "Ti": 4.96, "Zr": 5.33}}, "run_times": ["r²SCAN+rVV10 relaxation, perturbation theory with a field and Allen–Feldman sums in our DFT code, 6 runs (98 to 103 atoms): 353 to 716 s each on 16 vCPUs (AMD EPYC, Intel Xeon)."]}